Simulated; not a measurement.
{"formula": "La2RhCu", "space_group": "P2_1/m", "property": "plasma frequency and Fermi velocity", "method": {"name": "r²SCAN", "program": "The DFT code and BoltzTraP2 26.3.1", "known_error": "In our tests on 28 metals, its plasma frequencies missed the measured ones by 13% in the median and were mostly too high, most of all in the magnets Fe and FeSn, at 1.7 and 2.6 times the measured."}, "notes": ["BoltzTraP2 interpolated the bands from 6076 irreducible k-points. The sums over the Fermi surface are at 300 K, without spin–orbit coupling. The plasma frequency is Drude's, unscreened. All electrons are taken to have one mean free path λ, which isn't calculated. Correlations that make electrons heavier are left out."], "values": {"plasma_frequency_eV": 3.86, "rms_fermi_velocity_1e5_m_per_s": 4.35, "resistivity_times_mean_free_path_1e-16_ohm_m2": 15.3, "lowest_plasma_frequency_eV": 3.31, "highest_plasma_frequency_eV": 4.33, "resistivity_times_mean_free_path_along_best_axis_1e-16_ohm_m2": 12.3, "resistivity_times_mean_free_path_along_worst_axis_1e-16_ohm_m2": 20.3}, "structure": {"cell": {"a": 5.883, "b": 4.453, "c": 7.945, "beta": 110.63}, "sites": [["La", "2e", 0.2236, 0.25, 0.4376], ["La", "2e", 0.2321, 0.25, 0.9288], ["Rh", "2e", 0.6693, 0.25, 0.2865], ["Cu", "2e", 0.6466, 0.25, 0.787]], "relaxed_in": "r²SCAN", "starting_structure": "a calculated one from the Alexandria database"}, "ground_state": {"method": "r²SCAN", "program": "dft", "energy_above_hull_meV_per_atom": 16, "magnetic_order": "none"}, "notes_on_the_results": {"notes": ["The plasma frequency is 4.33 eV along b, 3.89 at 11° from c and 3.31 at 11° from the normal to the bc plane, with a root mean square of 3.86. On their own k-mesh, these sums have 0.74 states per eV and atom at the Fermi level.", "The resistivity times λ is 12.3 × 10⁻¹⁶ Ω m² along b, 15.4 at 17° from c and 20.3 at 17° from the normal to the bc plane, with a harmonic mean of 15.3."]}, "run_times": {"this_property": ["r²SCAN single point with band energies, 14 runs (8 atoms, 240 k-points): from 11 s (bands at 118 k-points) to 54 s (bands at 1,216 k-points) on 16 vCPUs (AMD EPYC), summing to 7.7 min.", "BoltzTraP2, band interpolation and Boltzmann transport, 4 runs (8 atoms, 5 bands): from 4 s (118 irreducible k-points) to 20 s (2,134 irreducible k-points) on 4 vCPUs (AMD EPYC), summing to 35 s.", "BoltzTraP2, band interpolation and Boltzmann transport (8 atoms, 5 bands, 6,076 irreducible k-points): 1.8 min on 32 vCPUs (AMD EPYC).", "Together these used 3.0 vCPU-hours."]}}